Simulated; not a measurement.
{"formula": "RuS2", "space_group": "Pa-3", "property": "the gap, split-off energies, and Rashba and valley splittings of an insulator", "method": {"name": "a study of the band edges with spin–orbit coupling, starting from the crystal as relaxed in r²SCAN", "program": "dft", "settings": {"functional": "r2SCAN"}, "run_in": "r²SCAN with spin–orbit coupling", "as_run": ["The DFT code calculated the crystal again in r²SCAN with spin–orbit coupling, self-consistently and with no atom moved."], "in_general": "The DFT code finds the band edges self-consistently with spin–orbit coupling, on the ground state's structure. A Rashba or other linear coefficient is half the slope at which the spins' branches part, from where time reversal joins them. In r²SCAN, split-off energies lie typically 5% under the measurements in Carrier and Wei (arXiv:cond-mat/0403409). One giant Rashba splitting matches Sakano's photoemission (arXiv:1205.3005). The gaps are too narrow. The DFT code gives the levels and spins. Our own scripts take their differences and slopes, and take the crystal field out of a split-off energy by Hopfield's model."}, "notes": ["The DFT code calculated the crystal again in r²SCAN with spin–orbit coupling, self-consistently and with no atom moved.", "The crystal has an inversion, which with time reversal keeps every level twofold, so no band's spins are split."], "structure": {"cell": {"a": 5.632}, "sites": [["Ru", "4a", 0, 0, 0], ["S", "8c", 0.3878, 0.3878, 0.3878]], "relaxed_in": "r²SCAN", "starting_structure": "a measured one from the Crystallography Open Database"}, "values": {"band_gap_with_spin–orbit_coupling_in_r²SCAN_in_eV": 0.86, "split-off_energy_of_the_valence_edge_in_r²SCAN_in_eV": null, "spin_splitting_at_the_valence_edge_in_r²SCAN_in_meV": 0, "linear_coefficient_of_the_valence_edge's_spin_splitting_in_r²SCAN_in_eV_Å": 0, "share_of_Rashba's_pattern_in_the_valence_edge's_spins_in_r²SCAN_in_%": 0, "share_of_the_valence_edge's_spins_on_one_axis_in_r²SCAN_in_%": null, "overall_share_of_the_valence_edge's_spins_on_one_axis_in_r²SCAN_in_%": null, "split-off_energy_of_the_conduction_edge_in_r²SCAN_in_eV": null, "spin_splitting_at_the_conduction_edge_in_r²SCAN_in_meV": 0, "linear_coefficient_of_the_conduction_edge's_spin_splitting_in_r²SCAN_in_eV_Å": 0, "share_of_Rashba's_pattern_in_the_conduction_edge's_spins_in_r²SCAN_in_%": 0, "share_of_the_conduction_edge's_spins_on_one_axis_in_r²SCAN_in_%": null, "overall_share_of_the_conduction_edge's_spins_on_one_axis_in_r²SCAN_in_%": null, "valley_splitting_of_the_valence_edge_in_r²SCAN_in_meV": 0}, "notes_on_the_results": {"notes": ["Band gap with the coupling: 0.86 eV, indirect, from a point near k = (0.45, 0, 0) to Γ, against 0.87 eV without it. Here k is in the reciprocal axes of the conventional cell.", "Without the coupling, neither edge is a threefold level that lies clear of the other bands, so no split-off energy is given."]}, "run_times": {"this_calculation": ["r²SCAN+SOC single point with band energies (12 atoms, 5×5×5 k-mesh, with a search for the band edges over many further k-points): 61 s on 16 vCPUs (AMD EPYC)."]}}